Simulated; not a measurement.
{"molecule": "ReS2", "what": "The cross section and rate for the ionisation of rhenium disulfide by electrons, with its polarisability, in the gas", "formula": "ReS2", "about": "Each species is calculated as one molecule in vacuum, in its lowest form found. Molecules are chosen to fill series, and some have never been made.", "series": ["The ions of MS2, in the gas", "The ions of ReSₙ, in the gas"], "method": {"structure": "The lowest form found of the neutral, a quartet, from starts that the learned potential OrbMol-v2 proposed. It was relaxed in ωB97X-D3(BJ), in PySCF.", "cross_section": "The binary-encounter-Bethe (BEB) model of Kim and Rudd (Phys. Rev. A 50, 3954), a formula with no fitted constant, on the binding and kinetic energies of Hartree–Fock orbitals from PySCF 2.15.1. Those are in def2-TZVP. The level with the largest share (83%) of the orbital that ωB97X-D3(BJ)'s ion lacks is moved to ωB97M-V's vertical ionisation energy, as is any that lies above that, and the others keep Hartree–Fock's energies, which are often too deep. The rates depend strongly on those levels, so they're rougher than the peak. It's the total over all the ions that a collision gives, but leaves out excitation followed by autoionisation. Orbitals of like energies are listed together. Atoms beyond Ne have that basis uncontracted, and SBKJC core potentials, after Huo and Kim (Chem. Phys. Lett. 319, 576). Ionisation from those cores is left out.", "on_G₀W₀'s_levels": "The same sum, on ωB97X-D3(BJ)'s orbitals in that basis, with their binding energies from PySCF's G₀W₀ (density-fitted, by analytic continuation), and with no level moved. Each estimates a band of the photoelectron spectrum, without spin–orbit coupling, though beyond about 20 eV a real band often breaks up into satellites. Levels that DFT puts deeper than 40 eV only keep DFT's energies, and are marked so. A level's make-up is Löwdin's, in the free atoms' orbitals. Each spin has levels of its own, which only roughly stand for the ion's multiplets.", "dipole_and_polarisability": "ωB97M-V without its VV10 term, in PySCF, with all electrons in x2c-TZVPPall and diffuse functions. The polarisability is the electronic part alone, from the dipole in small static fields."}, "checks_against_measurements": ["On 1 measured peak cross section of a transition metal's compound, BEB on Hartree–Fock's levels is off by 0.30 Å² (2.0%), but that is too few to judge. BEB on G₀W₀'s levels is off by 9.7%.", "The rates, and the cross sections away from the peak, aren't checked.", "On 23 measured first photoelectron bands of transition metals' compounds (mostly closed shells), G₀W₀ is off by a mean of 0.25 eV (2.6%) and at most 0.7 eV, which passes the limit of 5% that was set beforehand. Their deeper levels aren't checked.", "On 16 measured polarisabilities (of hydrides, halides, three metallocenes and OsO4), ωB97M-V is off by a mean of 0.31 Å³ (3.6%), which passes the limit of 6% that was set beforehand, as do its trends. It had no case like this one, so this counts as unchecked."], "doubts": ["Some of these results are doubtful; see the notes after them."], "vertical_ionisation_energy_eV": {"ωB97M-V": 8.88, "PBE0-D3(BJ)": 8.82, "r²SCAN-D4": 8.75, "B2GP-PLYP-D3(BJ)": 9.05, "CCSD(T)": 8.69}, "Hartree–Fock_orbitals_[binding_eV,kinetic_eV,electrons]": [[8.7, 17.8, 1, "moved to the ionisation energy"], [9.2, 21.4, 1, "moved to the ionisation energy"], [10.4, 20.1, 1], [10.8, 20.4, 1], [11.8, 19.1, 2], [12.0, 23.1, 1], [12.4, 20.7, 1], [13.0, 27.4, 1], [13.9, 24.5, 1], [13.9, 34.9, 2], [14.3, 48.0, 2], [15.1, 34.9, 1], [23.9, 16.5, 1], [25.3, 15.4, 2], [26.3, 14.3, 1], [56.9, 54.8, 2], [58.5, 52.7, 1], [63.2, 52.7, 3], [100.9, 40.1, 1], [105.1, 39.2, 1]], "BEB_cross_section_Å²": {"10 eV": 0.261, "12 eV": 0.953, "15 eV": 2.78, "20 eV": 5.77, "30 eV": 9.24, "50 eV": 11.5, "70 eV": 11.7, "100 eV": 11.0, "200 eV": 8.41, "500 eV": 4.81, "1000 eV": 2.88}, "its_peak": {"eV": 62, "Å²": 11.7}, "BEB_rate_coefficient_for_Maxwellian_electrons_m³_per_s": {"kT = 2 eV": {"value": 5.2e-16, "with_the_methods'_highest_and_lowest_ionisation_energies": [4.9e-16, 5.6e-16]}, "kT = 3 eV": {"value": 3.7e-15, "with_the_methods'_highest_and_lowest_ionisation_energies": [3.6e-15, 3.9e-15]}, "kT = 5 eV": {"value": 2.1e-14, "with_the_methods'_highest_and_lowest_ionisation_energies": [2.1e-14, 2.2e-14]}, "kT = 10 eV": {"value": 9.7e-14, "with_the_methods'_highest_and_lowest_ionisation_energies": [9.6e-14, 9.8e-14]}}, "on_G₀W₀'s_levels": {"G₀W₀_levels_[binding_eV,kinetic_eV,electrons,make-up]": [[8.8, 27.5, 1, "58% S 3p, 23% Re 5d"], [9.2, 26.5, 1, "73% S 3p, 22% Re 5d"], [9.9, 20.5, 1, "96% S 3p"], [10.1, 20.7, 1, "97% S 3p"], [10.4, 20.3, 1, "85% S 3p"], [10.7, 30.9, 1, "44% Re 5d, 30% Re 6s"], [10.8, 20.8, 1, "80% S 3p"], [11.4, 40.5, 1, "76% Re 5d, 22% S 3p"], [11.5, 26.1, 1, "56% S 3p, 43% Re 5d"], [11.6, 36.4, 1, "61% Re 5d, 35% S 3p"], [11.9, 30.5, 1, "56% S 3p, 38% Re 5d"], [12.1, 29.6, 1, "54% Re 5d, 45% S 3p"], [12.4, 32.3, 1, "48% S 3p, 45% Re 5d"], [12.7, 25.9, 1, "63% S 3p, 22% Re 5d"], [13.1, 31.2, 1, "48% S 3p, 41% Re 5d"], [20.8, 15.6, 2, "91% S 3s"], [21.5, 14.5, 2, "76% S 3s"], [52.8, 54.3, 2, "100% Re 5p", "DFT's"], [53.9, 52.8, 1, "97% Re 5p", "DFT's"], [55.1, 53.3, 3, "99% Re 5p", "DFT's"], [92.3, 40.4, 2, "98% Re 5s", "DFT's"]], "BEB_cross_section_Å²": {"10 eV": 0.201, "12 eV": 1.27, "15 eV": 3.78, "20 eV": 7.1, "30 eV": 11.1, "50 eV": 13.5, "70 eV": 13.6, "100 eV": 12.7, "200 eV": 9.6, "500 eV": 5.44, "1000 eV": 3.25}, "its_peak": {"eV": 61, "Å²": 13.6}, "BEB_rate_coefficient_for_Maxwellian_electrons_m³_per_s": {"kT = 2 eV": 6.5e-16, "kT = 3 eV": 4.7e-15, "kT = 5 eV": 2.7e-14, "kT = 10 eV": 1.2e-13}, "agreement": "Its first level, at 8.78 eV, is 1% below ωB97M-V's vertical ionisation energy without its spin–orbit shift. Its peak is 16% above that on Hartree–Fock's levels, and its rate at kT = 3 eV is 27% above theirs."}, "in_ωB97M-V": {"dipole_moment_D": 1.43, "mean_polarisability_Å³": 13.2}, "atoms_in_ωB97X-D3(BJ)_Å": "Re 0.000 0.000 0.000; S -0.494 -2.026 0.077; S 1.610 0.987 0.888", "notes_on_the_results": {"doubts": ["In the reference determinant of CCSD(T), ReS2⁺ at the neutral's structure is a mixture of spins (⟨S²⟩ is 2.33, against 2.00 for a pure triplet), which makes CCSD(T) and B2GP-PLYP-D3(BJ) less sure."]}, "run_times": ["ωB97X-D3(BJ) relaxations of a neutral species, with its vibrations, and its single points in four functionals and with spin–orbit coupling, and its ions at that structure, its Hartree–Fock orbitals and its dipole in small fields, in PySCF (3 atoms): 888 s on 4 vCPUs (AMD EPYC).", "ωB97X-D3(BJ) single points of a neutral and its cation, with the neutral's Hartree–Fock orbitals and G0W0 levels, in PySCF (3 atoms): 36 s on 4 vCPUs (AMD EPYC)."]}